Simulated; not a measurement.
{"formula": "CaInGa3", "space_group": "Pmn2_1", "property": "orbital make-up of the electronic states", "method": {"name": "r²SCAN, with Löwdin's projections of the states", "program": "our DFT code", "known_error": "In our tests on 61 crystals, our DFT code and VASP agreed within 0.05 eV on a centre and 1 point on a share nine times in ten, but another choice of orbitals often changes a share by 10 to 60% of itself, and typically moves a centre by 0.1 eV, or by 0.3 for an early metal's d and 0.7 for a metal's p."}, "notes": ["Our DFT code projects the states on free atoms' orbitals, made orthogonal by Löwdin's method, and our own script averages over energy, so counts and shares are approximate.", "A shell's centre is the mean energy of the middle 80% of its filled states, over all its element's atoms, and its marks are the means around their 10% and 90% points. Its count includes its share of the bonds, so a formally empty shell has one too.", "Energies are from the Fermi level, and states are counted down to −17 eV. A shell may have gaps between its marks, so its centre is a mean and needn't be a level. Weight in a distant band can pull a mark far out, and the centre too.", "Densities of states are of both spins, and are converged to about 5%, except beside narrow peaks and in dips. Those at the Fermi level are averaged over about 0.1 eV, so beside a steep edge they take in its tail.", "The rest of the states lies in shells that aren't named, such as most elements' outer s, or in no orbital, as between the atoms. Most metals' empty p shells aren't projected on, so their neighbours' counts and shares take in part of that weight.", "The empty d shell of Ca is projected on for the shares, and not for the counts.", "The d shell of Ca is wide enough to take in part of the neighbours' states, so its weight at the Fermi level can be too high.", "These states are calculated without spin–orbit coupling, which would split In 5p."], "values": {"filled_shells": {"In 5s": {"electrons_per_atom": 1.1, "centre_eV": -5.88, "lower_mark_eV": -9.1, "upper_mark_eV": -2.2}, "In 5p": {"electrons_per_atom": 2.2, "centre_eV": -2.96, "lower_mark_eV": -7.8, "upper_mark_eV": -0.7}, "Ga 4s": {"electrons_per_atom": 1.1, "centre_eV": -6.33, "lower_mark_eV": -9.4, "upper_mark_eV": -2.3}, "Ga 4p": {"electrons_per_atom": 2.2, "centre_eV": -3.13, "lower_mark_eV": -7.7, "upper_mark_eV": -0.7}}, "states_at_the_fermi_level_per_eV_per_atom": 0.19, "mean_states_per_eV_per_atom_in_ranges_from_the_fermi_level": {"−1.5 to 0 eV": 0.42, "−0.3 to 0 eV": 0.17, "0 to 0.3 eV": 0.2, "0 to 1.5 eV": 0.34}, "shares_at_the_fermi_level_percent": {"Ga 4p": 50, "In 5p": 18, "Ga 4s": 15, "Ca 3d": 13, "In 5s": 2, "the rest": 3}, "states_at_the_fermi_level_per_eV_per_atom_of_its_element": {"Ca 3d": 0.12, "In 5s": 0.018, "In 5p": 0.17, "Ga 4s": 0.047, "Ga 4p": 0.16}}, "structure": {"cell": {"a": 5.836, "b": 6.189, "c": 6.133}, "sites": [["Ca", "2a", 0, 0.2388, 0], ["In", "2a", 0, 0.6035, 0.3474], ["Ga", "2a", 0, 0.9038, 0.6534], ["Ga", "4b", 0.2466, 0.2349, 0.49]], "relaxed_in": "r²SCAN", "starting_structure": "a calculated one from the Alexandria database"}, "ground_state": {"method": "r²SCAN", "program": "our DFT code", "energy_above_hull_meV_per_atom": 85, "magnetic_order": "none"}, "notes_on_the_results": {"notes": ["Within 1.5 eV of the Fermi level the density of states, per eV and atom and averaged over about 0.1 eV, is highest (0.58) at −0.95 eV. It stays above half of that from −2.68 to −0.43 eV, which reaches beyond those 1.5 eV. Within 1.5 eV of the Fermi level it is lowest (0.17) at −0.20 eV."]}, "run_times": {"this_property": ["Our DFT code, r²SCAN single point with density of states, 2 runs (10 atoms, 6×6×6 k-mesh, 11×11×11 k-mesh for the density of states): 68 to 85 s each on 16 vCPUs (Intel Xeon).", "Of these, the runs added for the analysis of the shells (methods run: r²SCAN) used 18 vCPU-minutes.", "Of these, the runs added for the analysis of the Fermi level (methods run: r²SCAN) used 23 vCPU-minutes.", "A calculation may also rest on runs that weren't added for it."]}}